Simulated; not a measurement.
{"formula": "Sr2CaPt4Sn3", "space_group": "P-4m2", "property": "optical response and colour of a metal", "method": {"name": "r²SCAN", "program": "dft", "known_error": "In our tests on 21 metals, its reflectance near 633 nm missed the measured one by 4 percentage points in the median, but by 19 to 28 in copper, TiN and AuAl₂, and in an earlier test by 38 in VN."}, "notes": ["The spectrum is that of independent particles, without local fields or spin–orbit coupling. The free electrons' damping isn't calculated, but taken as 0.1 eV. The transitions between bands are smeared by 0.1 eV, and their lifetimes, which would smooth peaks and dips, are left out.", "A reflectance is a flat surface's at normal incidence, and the colour is that of its mirror reflection in daylight. They and ε are means over polarisations. The film is free-standing and has that mean ε, and the sunlight is AM1.5G. The sphere is far smaller than the wavelength, and a value for a range is a mean over photon energy. The dip is the lowest clear local minimum from 390 to 750 nm, and its place is only rough.", "The lowest plasmon is taken as the first energy at which ε₁ rises through zero with an ε₂ under 2, or under 5 if that zero is sharp. The strongest peak of energy loss can lie far higher. Over 8 eV ε₁ often grazes zero, so the plasmon can be many eV wide, and another zero could have counted. Its energy hasn't been tested against measurement."], "values": {"unscreened_plasma_energy_of_free_electrons_eV": 3.84, "least_unscreened_plasma_energy_over_polarisations_eV": 3.04, "polarisation_of_plasmon_and_onset": "across c", "lowest_plasmon_eV": 11.97, "interband_onset_eV": null, "reflectance_percent": {"450 nm": 36, "550 nm": 55, "633 nm": 52, "650 nm": 50}, "permittivity_at_633_nm": {"ε1": -2.0, "ε2": 9.6}, "dip_in_reflectance": {"wavelength_nm": 440, "reflectance_percent": 35}, "interband_ε2": {"0.5 eV": 76, "0.75 eV": 47, "1 eV": 27, "1.25 eV": 22, "1.5 eV": 18, "2 eV": 10, "3 eV": 8.7, "5 eV": 5.6}, "plasmonic_quality_−ε1/ε2_at_633_nm": 0.21, "colour_CIELAB": {"L*": 78, "a*": -4, "b*": 17, "C*": 18}, "sunlight_absorbed_by_an_opaque_piece_percent": 42, "daylight_through_a_10_nm_film_percent": 41, "width_of_hyperbolic_range_eV": 0.0, "absorption_of_a_small_sphere_in_water_um2_per_um3": {"400 to 700 nm": 26, "700 to 1350 nm": 8.2}, "mean_interband_ε2_from_800_to_2500_nm": 34}, "structure": {"cell": {"a": 4.643, "c": 11.085}, "sites": [["Sr", "2g", 0, 0.5, 0.2687], ["Ca", "1a", 0, 0, 0], ["Pt", "1c", 0.5, 0.5, 0.5], ["Pt", "1d", 0, 0, 0.5], ["Pt", "2g", 0, 0.5, 0.8575], ["Sn", "1b", 0.5, 0.5, 0], ["Sn", "2g", 0, 0.5, 0.6205]], "relaxed_in": "r²SCAN", "starting_structure": "a calculated one from the Alexandria database"}, "ground_state": {"method": "r²SCAN", "program": "dft", "energy_above_hull_meV_per_atom": 57, "magnetic_order": "none"}, "notes_on_the_results": {"notes": ["The free electrons' plasma energy is 3.84 eV (4.2 across c and 3.0 along c). The plasmon is given for light polarised across c, where the crystal conducts best. That polarisation's ε₁ first rises through zero at 1.81 eV, but with an ε₂ of 8.2 that is too damped to count as a plasmon. The lowest zero that is sharp, or has little loss, is the plasmon at 11.97 eV.", "For light polarised across c, the ε₂ of the transitions between bands is already over 1 at 0.3 eV, the lowest energy that is looked at, so no onset is given. A clear window, in which it stays under 1 just above the plasmon, is looked for only where the plasmon lies under 5 eV.", "At 633 nm, by axis, ε is 4.3 + 10i across c and −15 + 7.8i along c. Depending on the polarisation, it reflects 38% across c and 80% along c, a contrast of 42 points.", "Between 0.5 and 5 eV, a small sphere of it in water absorbs with its most prominent peak at 2.49 eV, where its cross-section for each volume is 38 μm² per μm³ and ε is −3.1 + 4.2i for the polarisation that absorbs most. By 5 eV that cross-section has risen further, to 71. The sphere's plasmon needs ε₁ near −3.5 and a small ε₂.", "From 5.91 eV to 6.99 eV, ε₁ is negative for one polarisation and positive for another, and that is the widest of several such stretches. But to count as hyperbolic it has to be larger in size than ε₂ in both, and no such range is 0.05 eV wide. Within that stretch it comes nearest at 6.80 eV, where ε is −0.38 + 4.1i across c and 0.35 + 4.1i along c."]}, "run_times": {"this_property": ["r²SCAN single point with independent-particle optics (10 atoms, 256 k-points, 128-point k-mesh for the optics, 178 bands, k·p interpolation between the k-points): 2.0 min on 4 vCPUs (AMD EPYC)."]}}